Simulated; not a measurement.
{"formula": "Pd4Pt4In", "space_group": "I4/mmm", "property": "plasma frequency and Fermi velocity", "method": {"name": "r²SCAN", "program": "The DFT code and BoltzTraP2 26.3.1", "known_error": "In our tests on 28 metals, its plasma frequencies missed the measured ones by 13% in the median and were mostly too high, most of all in the magnets Fe and FeSn, at 1.7 and 2.6 times the measured."}, "notes": ["BoltzTraP2 interpolated the bands from 997 irreducible k-points. The sums over the Fermi surface are at 300 K, without spin–orbit coupling. The plasma frequency is Drude's, unscreened. All electrons are taken to have one mean free path λ, which isn't calculated. Correlations that make electrons heavier are left out."], "values": {"plasma_frequency_eV": 5.51, "rms_fermi_velocity_1e5_m_per_s": 4.01, "resistivity_times_mean_free_path_1e-16_ohm_m2": 7.79, "lowest_plasma_frequency_eV": 5.24, "highest_plasma_frequency_eV": 6.03, "resistivity_times_mean_free_path_along_best_axis_1e-16_ohm_m2": 6.69, "resistivity_times_mean_free_path_along_worst_axis_1e-16_ohm_m2": 8.49}, "structure": {"cell": {"a": 8.465, "c": 3.888}, "sites": [["Pd", "8h", 0.3328, 0.3328, 0], ["Pt", "8i", 0.3353, 0, 0], ["In", "2a", 0, 0, 0]], "relaxed_in": "r²SCAN", "starting_structure": "a calculated one from the Alexandria database"}, "ground_state": {"method": "r²SCAN", "program": "dft", "energy_above_hull_meV_per_atom": 1, "magnetic_order": "none"}, "notes_on_the_results": {"notes": ["The plasma frequency is 5.24 eV in the ab plane and 6.03 along c, with a root mean square of 5.51. On their own k-mesh, these sums have 1.12 states per eV and atom at the Fermi level.", "The resistivity times λ is 8.49 × 10⁻¹⁶ Ω m² in the ab plane and 6.69 along c, with a harmonic mean of 7.79."]}, "run_times": {"this_property": ["r²SCAN single point with band energies (9 atoms, 320 k-points, bands at 78 k-points): 20 s on 4 vCPUs (AMD EPYC).", "r²SCAN single point with band energies, 6 runs (9 atoms, 320 k-points): from 9 s (bands at 159 k-points) to 22 s (bands at 997 k-points) on 16 vCPUs (AMD EPYC), summing to 95 s.", "BoltzTraP2, band interpolation and Boltzmann transport, 4 runs (9 atoms, 8 bands): from 15 s (159 irreducible k-points) to 23 s (997 irreducible k-points) on 4 vCPUs (AMD EPYC), summing to 69 s.", "Together these used 31 vCPU-minutes."]}}